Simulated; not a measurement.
{"formula": "FeNbO4", "space_group": "P2/c", "property": "electric field gradients and quadrupole couplings", "method": {"name": "r²SCAN+U (U = 2.5 eV on Fe)", "program": "dft", "known_error": "In our tests on 74 crystals, none a known magnet or with a U, 83 quadrupole couplings lay typically 10% from the measured ones, but small ones can be far off, and in four salts with nearly degenerate d orbitals Fe's Mössbauer splittings were mostly 1.6 to 3 times too large."}, "notes": ["The gradients are for atoms at rest. Vzz is the tensor's principal value of largest size. A coupling is the size of eQVzz/h, for the isotope's tabulated quadrupole moment Q (Stone, IAEA, INDC(NDS)-0833, 2021). A site's number counts its element's sites in the structure's order.", "The gradients are those of the magnetic state, whose order, uneven filling of the orbitals or slight distortion can give a site a gradient or an asymmetry that the structure's symmetry forbids. Where it makes a site's atoms differ, the largest is given. An NQR line leaves out the hyperfine field of that order, which would split it.", "The remaining notes are on the crystal's structure and ground state.", "In our tests on oxides, the gap in r²SCAN with a U missed measured ones by 0.5 eV on average, and was about as often too wide as too narrow.", "r²SCAN+U can choose the wrong magnetic order, or give one to a crystal that really has none."], "caution": "Some of these results are doubtful; see the notes after them.", "structure": {"cell": {"a": 4.667, "b": 5.631, "c": 4.994, "beta": 90.55}, "sites": [["Fe", "2e", 0, 0.1695, 0.25], ["Nb", "2f", 0.5, 0.684, 0.25], ["O", "4g", 0.2315, 0.1153, 0.917], ["O", "4g", 0.275, 0.3873, 0.4237]], "relaxed_in": "r²SCAN+U (U = 2.5 eV on Fe)", "starting_structure": "a measured one from the Crystallography Open Database"}, "values": {"sites": {"Fe": {"Vzz_1e21_V_per_m2": 1.79, "asymmetry": 0.59}, "Nb": {"Vzz_1e21_V_per_m2": 8.27, "asymmetry": 0.06, "Vzz_axis": "along b", "isotope": "93Nb", "quadrupole_coupling_size_MHz": 64.0, "highest_NQR_line_MHz": 10.7}, "O1": {"Vzz_1e21_V_per_m2": -3.05, "asymmetry": 0.33, "isotope": "17O", "quadrupole_coupling_size_MHz": 1.89, "highest_NQR_line_MHz": 0.556}, "O2": {"Vzz_1e21_V_per_m2": 4.26, "asymmetry": 0.88, "isotope": "17O", "quadrupole_coupling_size_MHz": 2.64, "highest_NQR_line_MHz": 0.711}}}, "ground_state": {"method": "r²SCAN+U", "program": "dft", "energy_above_hull_meV_per_atom": 0, "magnetic_order": "antiferromagnetic"}, "notes_on_the_results": {"notes": ["By Löwdin's projections, Nb's d orbitals hold 3.00 electrons, and dxy + dx²−y² − (dxz + dyz)/2 − dz² is +0.06, with z along the axis of Vzz. These counts move charge from anions to cations, so they compare only between sites with like neighbours, and to about 0.03 electron. A positive imbalance makes Vzz more positive, but uneven p orbitals, which aren't counted, often outweigh it.", "Where the asymmetry is near 1, Vzz's sign and axis say little."]}, "run_times": {"this_property": ["r²SCAN+U single point with electric field gradients (24 atoms, 150 k-points, spin-polarised): 11 s on 16 vCPUs (AMD EPYC).", "r²SCAN+U single point (24 atoms, 150 k-points, spin-polarised): 22 s on 16 vCPUs (AMD EPYC).", "Together these used 8.8 vCPU-minutes."]}}